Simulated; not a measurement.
{"formula": "K2TaTe3O12", "space_group": "R-3m", "property": "Bader charges", "method": {"name": "r²SCAN, with Bader's analysis of the density", "program": "our DFT code", "known_error": "In our tests on over 100 crystals, our DFT code's and VASP's mean charges of an element differed by 0.01 e in the median, and by about 0.3 e at most, in perchlorates, where our DFT code's match a calculation with all the electrons."}, "notes": ["A Bader charge is not an oxidation state: in a salt it's usually smaller, and in an alloy it also counts how the atoms share the space.", "Our own script averages the atoms' charges, and gives any maximum of the density on a bond between two like atoms of a non-metal or metalloid to those atoms.", "Electrons between the atoms, as in an electride, count as an atom's unless the density has a maximum there.", "The values leave out spin–orbit coupling."], "caution": "The crystal's structure or ground state is in some doubt; see the notes after the results.", "structure": {"cell": {"a": 7.279, "c": 17.858}, "sites": [["K", "6c", 0, 0, 0.3724], ["Ta", "3a", 0, 0, 0], ["Te", "9d", 0.5, 0, 0.5], ["O", "18h", 0.13, 0.87, 0.9382], ["O", "18h", 0.1306, 0.8694, 0.19]], "relaxed_in": "r²SCAN", "starting_structure": "a calculated one from the Alexandria database"}, "values": {"mean_charges_e": {"K": 0.93, "Ta": 3.04, "Te": 3.33, "O": -1.24}, "mean_basin_volumes_Å3": {"K": 23.8, "Ta": 9.0, "Te": 9.0, "O": 15.6}}, "ground_state": {"method": "r²SCAN", "program": "our DFT code", "energy_above_hull_meV_per_atom": 26, "magnetic_order": "none"}, "notes_on_the_results": {"notes": ["The remaining notes are on the crystal's structure and ground state.", "The ground state's Fermi level lies about 1.2 eV above a gap of about 1.8 eV, with 1 electron between them for every 18 atoms.", "By the formula's charges, its Te has a partly filled s shell, so in the real crystal those ions may split into two valences and open a gap. In our tests BaBiO₃, SrBiO₃ and BiO₂ were metals with one Bi site, but had gaps in lower forms with two."]}, "run_times": {"this_property": ["Our DFT code, r²SCAN single point with Bader charges (18 atoms, 7×7×7 k-mesh): 16 s on 16 vCPUs (Intel Xeon)."]}}